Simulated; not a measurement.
{"formula": "SrCaAl2Si2", "space_group": "P-3m1", "property": "plasma frequency and Fermi velocity", "method": {"name": "r²SCAN", "program": "The DFT code and BoltzTraP2 26.3.1", "known_error": "In our tests on 28 metals, its plasma frequencies missed the measured ones by 13% in the median and were mostly too high, most of all in the magnets Fe and FeSn, at 1.7 and 2.6 times the measured."}, "notes": ["BoltzTraP2 interpolated the bands from 168 irreducible k-points. The sums over the Fermi surface are at 300 K, without spin–orbit coupling. The plasma frequency is Drude's, unscreened. All electrons are taken to have one mean free path λ, which isn't calculated. Correlations that make electrons heavier are left out."], "values": {"plasma_frequency_eV": 4.04, "rms_fermi_velocity_1e5_m_per_s": 6.34, "resistivity_times_mean_free_path_1e-16_ohm_m2": 19.7, "lowest_plasma_frequency_eV": 3.03, "highest_plasma_frequency_eV": 4.46, "resistivity_times_mean_free_path_along_best_axis_1e-16_ohm_m2": 16.4, "resistivity_times_mean_free_path_along_worst_axis_1e-16_ohm_m2": 32.8}, "structure": {"cell": {"a": 4.216, "c": 9.211}, "sites": [["Sr", "1a", 0, 0, 0], ["Ca", "1b", 0, 0, 0.5], ["Al", "2d", "1/3", "2/3", 0.2595], ["Si", "2d", "1/3", "2/3", 0.7365]], "relaxed_in": "r²SCAN", "starting_structure": "a calculated one from the Alexandria database"}, "ground_state": {"method": "r²SCAN", "program": "dft", "energy_above_hull_meV_per_atom": 14, "magnetic_order": "none"}, "notes_on_the_results": {"notes": ["The plasma frequency is 4.46 eV in the ab plane and 3.03 along c, with a root mean square of 4.04. On their own k-mesh, these sums have 0.37 states per eV and atom at the Fermi level.", "The resistivity times λ is 16.4 × 10⁻¹⁶ Ω m² in the ab plane and 32.8 along c, with a harmonic mean of 19.7."]}, "run_times": {"this_property": ["r²SCAN single point with band energies, 2 runs (6 atoms, 450 k-points): 12 s (bands at 68 k-points) and 17 s (bands at 168 k-points) on 4 vCPUs (AMD EPYC).", "r²SCAN single point with band energies (6 atoms, 450 k-points, bands at 320 k-points): 10 s on 16 vCPUs (AMD EPYC).", "BoltzTraP2, band interpolation and Boltzmann transport, 2 runs (6 atoms): 5 s (3 bands, 68 irreducible k-points) and 5 s (4 bands, 168 irreducible k-points) on 4 vCPUs (AMD EPYC).", "Together these used 5.3 vCPU-minutes."]}}